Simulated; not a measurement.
{"formula": "Cs2Sc2PaS6", "space_group": "C2/m", "property": "orbital make-up of the electronic states", "method": {"name": "r²SCAN+rVV10, with Löwdin's projections of the states", "program": "our DFT code", "known_error": "In our tests on 61 crystals, our DFT code and VASP agreed within 0.05 eV on a centre and 1 point on a share nine times in ten, but another choice of orbitals often changes a share by 10 to 60% of itself, and typically moves a centre by 0.1 eV, or by 0.3 for an early metal's d and 0.7 for a metal's p."}, "notes": ["Our DFT code projects the states on free atoms' orbitals, made orthogonal by Löwdin's method, and our own script averages over energy, so counts and shares are approximate.", "A shell's centre is the mean energy of the middle 80% of its filled states, over all its element's atoms, and its marks are the means around their 10% and 90% points. Its count includes its share of the bonds, so a formally empty shell has one too.", "Energies are from the valence-band top, and states are counted down to −12 eV, or −17 for Cs 5p, Sc 3d, Pa 6d and S 3p. A shell may have gaps between its marks, so its centre is a mean and needn't be a level. Weight in a distant band can pull a mark far out, and the centre too.", "In reality the 5f states of Pa are much changed by spin–orbit coupling and by correlation, which are left out, so their figures are only a rough guide.", "The shares of the highest filled and the lowest empty state are means over any states that are degenerate with them. Those within 0.3 eV can differ, since a flatter band nearby can outweigh that state.", "The rest of the states lies in shells that aren't named, such as most elements' outer s, or in no orbital, as between the atoms. Most metals' empty p shells aren't projected on, so their neighbours' counts and shares take in part of that weight.", "The empty d shell of Cs isn't projected on, so the other atoms' shares take in part of that weight.", "The d shells of Sc and Pa are wide enough to take in part of the neighbours' states, so their weight in the filled states can be too high.", "These states are calculated without spin–orbit coupling, which would split Cs 5p.", "The remaining notes are on the crystal's structure and ground state.", "Few compounds of Pa have been made, so a missing competing phase is likelier than usual.", "A partly filled 5f shell has several states in r²SCAN, and a calculation can end in one that is up to 0.1 eV per atom above the lowest, with another gap and another ranking of the magnetic orders.", "r²SCAN puts the filled 5f levels of protactinium too high and the empty ones too low, so the real gap may be much wider than r²SCAN's.", "The ground state's two gaps alone don't show whether spin–orbit coupling has inverted the bands.", "With spin–orbit coupling a gap in r²SCAN+rVV10 is usually too narrow, unless the bands are inverted, so it needn't be nearer the real one than the gap without.", "r²SCAN+rVV10 can choose the wrong magnetic order, or give one to a crystal that really has none."], "caution": "The crystal's structure or ground state is in some doubt; see the notes after the results.", "values": {"filled_shells": {"Cs 5p": {"electrons_per_atom": 6.0, "centre_eV": -10.0, "lower_mark_eV": -10.6, "upper_mark_eV": -9.6}, "Sc 3d": {"electrons_per_atom": 1.6, "centre_eV": null, "lower_mark_eV": null, "upper_mark_eV": -3.0}, "Pa 6d": {"electrons_per_atom": 2.4, "centre_eV": null, "lower_mark_eV": null, "upper_mark_eV": -3.4}, "Pa 5f": {"electrons_per_atom": 1.8, "centre_eV": -1.41, "lower_mark_eV": -3.8, "upper_mark_eV": 0.0}, "S 3p": {"electrons_per_atom": 4.8, "centre_eV": -3.69, "lower_mark_eV": -4.9, "upper_mark_eV": -2.6}}, "shares_within_0.3_eV_of_the_valence_band_top_percent": {"Pa 5f": 93, "Sc 3d": 4, "S 3p": 1, "Pa 6d": 1, "the rest": 1}, "shares_within_0.3_eV_of_the_conduction_band_bottom_percent": {"Sc 3d": 54, "Pa 6d": 13, "Pa 5f": 13, "S 3p": 8, "the rest": 12}, "shares_of_the_highest_filled_state_percent": {"Pa 5f": 99}, "shares_of_the_lowest_empty_state_percent": {"Sc 3d": 52, "Pa 6d": 22, "S 3p": 10, "the rest": 16}, "other_spins_edge_below_the_valence_band_top_eV": 2.23, "other_spins_edge_above_the_conduction_band_bottom_eV": 0.08, "top_and_bottom_have_opposite_spins": false}, "structure": {"cell": {"a": 6.692, "b": 11.657, "c": 8.448, "beta": 105.24}, "sites": [["Cs", "4g", 0, 0.1659, 0], ["Sc", "4h", 0, 0.3334, 0.5], ["Pa", "2c", 0, 0, 0.5], ["S", "4i", 0.2887, 0, 0.3246], ["S", "8j", 0.2302, 0.1727, 0.6743]], "relaxed_in": "r²SCAN+rVV10", "starting_structure": "a calculated one from the Alexandria database"}, "ground_state": {"method": "r²SCAN+rVV10", "program": "our DFT code", "energy_above_hull_meV_per_atom": 9, "magnetic_order": "ferromagnetic", "kind_of_order_is_decided_in_this_method": false}, "notes_on_the_results": {"notes": ["Part of Sc 3d lies far down, among the s bands, which pull its lower mark down to −10.2 eV, and can pull its centre too, which comes out at −4.16 eV, so neither is given as a value.", "Part of Pa 6d lies far down, among the s bands, which pull its lower mark down to −13.6 eV, and can pull its centre too, which comes out at −6.02 eV, so neither is given as a value.", "The highest energy at which Cs 5p holds most of the states is −9.52 eV, and the next band begins 3.95 eV above that.", "The remaining notes are on the crystal's structure and ground state.", "The ground state's moments on protactinium are the spins alone, without the orbital moments that spin–orbit coupling brings. The real moments on protactinium, and their order, may be quite different, or they may vanish.", "The magnetic order is undecided, since the lowest states are too close to rank with confidence."]}, "run_times": {"this_property": ["Our DFT code, r²SCAN+rVV10 single point with density of states (11 atoms, 100 k-points, 700-point k-mesh for the density of states, spin-polarised): 71 s on 16 vCPUs (AMD EPYC)."]}}